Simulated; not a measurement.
{"formula": "AgBi5Se8", "space_group": "F-43m", "property": "refractive index and optical absorption", "method": {"name": "r²SCAN+rVV10 by independent particles, moved to HSE06's gap, without excitons, local fields, phonons or spin–orbit coupling", "program": "dft", "known_error": "In our tests on 54 crystals with direct gaps over 1.2 eV, it missed the refractive index measured below the gap by 3% on average, while Abbe numbers were about a quarter too high, and absorption near the edge was often only half the measured."}, "notes": ["If p, d or f levels of Bi form a band edge, spin–orbit coupling mixes them, which can brighten a weak or forbidden transition, though not one that parity forbids.", "The onsets share the error of HSE06's gap. In our tests on 56 compounds of Tl, Pb or Bi, HSE06 without spin–orbit coupling missed the measured gap by 0.5 eV on average, and was usually too wide.", "Coordinates of k are in the reciprocal axes of the conventional cell.", "The remaining notes are on the crystal's structure and ground state.", "r²SCAN+rVV10 puts Cu's and Ag's filled d levels too high, so such a compound's gap is typically 0.6 to 1.1 eV too narrow, and can close.", "With spin–orbit coupling a gap in r²SCAN+rVV10 is usually too narrow, so it needn't be nearer the real one than the gap without."], "caution": "Some of these results are doubtful; see the notes after them.", "values": {"refractive_index_at_long_wavelengths": 3.45, "electronic_permittivity": 11.9, "refractive_index_at_589_nm": 4.23, "abbe_number": null, "onset_of_direct_absorption_at_1_per_μm_eV": 1.8, "onset_above_band_gap_eV": 0.19, "onset_of_direct_absorption_at_10_per_μm_eV": 1.95, "direct_absorption_at_589_nm_per_μm": 9.8, "efficiency_of_an_ideal_solar_cell_0.5_μm_thick_by_direct_absorption_percent": 23.4}, "structure": {"cell": {"a": 12.026}, "sites": [["Ag", "4a", 0, 0, 0], ["Bi", "4c", 0.25, 0.25, 0.25], ["Bi", "16e", 0.6299, 0.6299, 0.6299], ["Se", "16e", 0.3832, 0.3832, 0.3832], ["Se", "16e", 0.8711, 0.8711, 0.8711]], "relaxed_in": "r²SCAN+rVV10", "starting_structure": "a calculated one from the Alexandria database"}, "ground_state": {"method": "r²SCAN+rVV10", "program": "dft", "energy_above_hull_meV_per_atom": 69, "magnetic_order": "none"}, "notes_on_the_results": {"notes": ["Every transition is moved up by 0.28 eV, which makes the least direct gap 1.80 eV, as in HSE06. The band gap in HSE06 is 1.61 eV, and without phonons nothing is absorbed between the two.", "The transition across r²SCAN+rVV10's least direct gap, at a point near k = (0.42, 0.42, 0.42), is weak: its Kane energy 2|p|²/m is 0.34 eV, as a mean over polarisations. The first transition at that point whose mean Kane energy is 1 eV or more lies 0.45 eV higher.", "Up to 9 eV, the mean ε₂, smoothed by 0.1 eV, has peaks of 21 at 3.3 eV, 15 at 4.4 eV and 3.7 at 7.0 eV.", "Light of 589 nm lies above the direct gap, so the index there is the real part of a complex one, which we haven't tested and which can change fast with the wavelength. The index doesn't rise from 656 nm to 486, where it is 4.58 and 3.93, so it has no Abbe number.", "Sunlight (AM1.5G) offers 25.2 mA/cm² above the band gap of 1.61 eV, of which a film 500 nm thick on a mirror, with no reflection at its front, absorbs 19.5 by direct transitions. With only the radiative loss of a perfect absorber with that gap, a film's efficiency would be 23.4%.", "Spin–orbit coupling, which is left out, narrows the least direct gap by 0.63 eV, and may move the onsets by as much. The absorption at 589 nm could then be much stronger. A solar cell's efficiency could be far from this one."]}, "run_times": {"this_property": ["HSE06 single point with band energies (14 atoms, 4×4×4 k-mesh, bands at 3 k-points): 2.0 min on 16 vCPUs (AMD EPYC).", "r²SCAN+rVV10 single point with independent-particle optics (14 atoms, 4×4×4 k-mesh, 187 bands, k·p interpolation between the k-points): 69 s on 4 vCPUs (AMD EPYC).", "r²SCAN+rVV10 single point with independent-particle optics (14 atoms, 4×4×4 k-mesh, 1 k-point for the optics, 27 empty bands): 48 s on 4 vCPUs (AMD EPYC).", "Together these used 41 vCPU-minutes."]}}